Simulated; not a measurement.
{"material": "W2B", "space_group": "I4/mcm (140)", "method": "Plane-wave PAW DFT in our DFT code, on a perfect, fully ordered crystal, which may really be disordered, or stable only at another pressure or temperature. The main method, r²SCAN, relaxed it at 0 K within its space group, and searched its primitive cell for a lower electronic or magnetic state. Its Fermi surface is in r²SCAN, PBEsol, LAK (the meta-GGA of Lebeda, Aschebrock and Kümmel), HSE06 and r²SCAN with spin–orbit coupling, all from that structure and any moments, with no further search. Spin–orbit coupling is left out unless it's named. The interpolated bands were cut into sheets at a row of energies, for a thermal mean at 295 K, and Chambers's formula was summed over the electrons' semiclassical orbits on them, without magnetic breakdown. Except in any section on phonons, the scattering isn't calculated. Every state is assumed to have either the same mean free path λ or the same relaxation time, whose size then cancels from the weak-field Hall coefficient. In r²SCAN, PBEsol, LAK, HSE06 and r²SCAN with spin–orbit coupling the sheets are the program's coarser ones, since the run with the usual ones failed. The Hall tensors for assumed scattering in r²SCAN, PBEsol, LAK, HSE06 and r²SCAN with spin–orbit coupling, at 295 K, and any bands' parts of them, come instead from further runs, in which our own code summed the weak-field limit of Chambers's formula over the sheets' triangles, with no orbits. Those sheets were cut at the usual accuracy, though in r²SCAN, PBEsol, LAK, HSE06 and r²SCAN with spin–orbit coupling without the program's optional refinement.", "definitions": "The Hall tensor R is that of E = (R B) × J, and is negative for electrons. Its mean is a third of its trace. The Hall density is 1/|eR|, from that mean, and counts the carriers only for a single round pocket. ρλ is the resistivity times an equal path, and its mean is that of the mean conductivity. The Hall mobility is the size of the mean R over the mean resistivity, so in an anisotropic metal it mixes directions. It's left out where the anisotropy is extreme, or puts it above the mobility for every choice of axes. The ballistic conductance is per area of the named plane. x lies along a, y in the plane of a and b, and z at right angles to both.", "tests": "Our tests, as shares of a Hall tensor's largest component (or of 0.5e-10 m³/C, if that is more), for assumed scattering: in the main method, finer meshes and sheets moved about 4,000 metals' tensors at 0 K by a median 0.3%, about one in 100 by over 10%, and the worst by 56%. Our own sum over the triangles stands in for the orbits where the usual sheets failed, where ρλ differs over tenfold between directions, or where the tensors at 0 and 295 K lie very far apart. In PBEsol, VASP with BoltzTraP2 repeated 131 cells of up to 8 atoms within a median 2.5% for equal paths and 5% for equal times, though a tenth were over about 20% off, and the worst 73%. The finer settings moved the mean transverse magnetoresistance at 100 T nm by a median 0.3% of itself and up to 20%, where it's over 0.001%. HSE06's k-mesh is twice as coarse as the others', and neither it nor the phonons' meshes were tested.", "lab_check": "Our Hall coefficients missed their lab check, which was fixed beforehand for equal paths. In 15 nonmagnetic compounds at room temperature, two of them silicides and none an aluminide, the main method's differed from the measured ones by a median 59%, with one sign wrong, and 5 of 14 elements' signs were wrong too. For equal times the compounds' differed by 57%, with no sign wrong. With the phonons' own scattering they differed by 39%, with no sign wrong, in the 14 that gave a value. Most of the measurements are of films or were read off figures, and three doubtful ones were left out. Other studies of three of our worst misses, which we looked for only afterwards, differ from those used by up to tenfold and lie nearer to ours, so these figures may overstate our errors up to twofold.", "series": ["The B–W system: Hall coefficients", "Crystals in I4/mcm with 2 B and 4 X in the primitive cell: Hall coefficients"], "doubts": ["Some of these results are doubtful; see the notes after them."], "with_the_phonons'_scattering": {"method": "The linearised Boltzmann equation was solved at 295 K, at each functional's own 0 K lattice and without spin–orbit coupling, with harmonic phonons and their couplings from density-functional perturbation theory. It leaves out thermal expansion, anharmonicity, defects and all other scattering. The mean free path is ρλ over the resistivity, averaged over three axes.", "no_result": {"r²SCAN": "Its harmonic phonons have imaginary modes, of up to 11i meV, beside which the scattering has no converged value."}}, "Hall_coefficient_at_295_K_for_assumed_scattering_1e-10_m3_C": {"r²SCAN": {"equal_mean_free_paths": {"field along a": -2.24, "field along c": -0.337, "mean": -1.6}, "equal_relaxation_times": {"field along a": -2.94, "field along c": -2.26, "mean": -2.72}}, "PBEsol": {"equal_mean_free_paths": {"field along a": -1.78, "field along c": 0.081, "mean": -1.16}, "equal_relaxation_times": {"field along a": -2.52, "field along c": -1.73, "mean": -2.25}}, "LAK": {"equal_mean_free_paths": {"field along a": -2.61, "field along c": -0.72, "mean": -1.98}, "equal_relaxation_times": {"field along a": -3.28, "field along c": -2.83, "mean": -3.13}}, "HSE06": {"equal_mean_free_paths": {"field along a": -2.83, "field along c": -0.42, "mean": -2.03}, "equal_relaxation_times": {"field along a": -3.4, "field along c": -2.59, "mean": -3.13}}, "r²SCAN with spin–orbit coupling": {"equal_mean_free_paths": {"field along a": -2.02, "field along c": -1.51, "mean": -1.85}, "equal_relaxation_times": {"field along a": -3.14, "field along c": -3.43, "mean": -3.24}}}, "its_mean_for_equal_paths": {"sign": "All 5 methods with a value have it negative, though they share that assumption.", "range_across_methods_1e-10_m3_C": 0.87, "as_percent_of_their_mean_size": 50.0}, "from_that_mean": {"r²SCAN": {"sign": "as of electrons", "Hall_density_1e22_per_cm3": 3.89, "Hall_density_per_atom": 0.477, "Hall_mobility_for_each_nm_of_path_cm2_V_s": 1.91}, "PBEsol": {"sign": "as of electrons", "Hall_density_1e22_per_cm3": 5.38, "Hall_density_per_atom": 0.66, "Hall_mobility_for_each_nm_of_path_cm2_V_s": 1.46}, "LAK": {"sign": "as of electrons", "Hall_density_1e22_per_cm3": 3.15, "Hall_density_per_atom": 0.386, "Hall_mobility_for_each_nm_of_path_cm2_V_s": 2.27}, "HSE06": {"sign": "as of electrons", "Hall_density_1e22_per_cm3": 3.08, "Hall_density_per_atom": 0.377, "Hall_mobility_for_each_nm_of_path_cm2_V_s": 2.26}, "r²SCAN with spin–orbit coupling": {"sign": "as of electrons", "Hall_density_1e22_per_cm3": 3.37, "Hall_density_per_atom": 0.413, "Hall_mobility_for_each_nm_of_path_cm2_V_s": 1.85}}, "by_band_in_r²SCAN_for_equal_paths": {"about": "The bands near the Fermi level, upwards in energy, but for those with next to no part. Two that a screw axis sticks together on a face of the zone count as one.", "bands": [{"percent_of_the_conductivity": 49.4, "part_of_the_mean_Hall_coefficient_1e-10_m3_C": 0.866}, {"percent_of_the_conductivity": 40.7, "part_of_the_mean_Hall_coefficient_1e-10_m3_C": -1.5}, {"percent_of_the_conductivity": 9.2, "part_of_the_mean_Hall_coefficient_1e-10_m3_C": -0.828}, {"percent_of_the_conductivity": 0.7, "part_of_the_mean_Hall_coefficient_1e-10_m3_C": -0.138}]}, "magnetoresistance": {"about": "The rise of the resistivity in a field, in % and to no finer than 0.001, for equal paths. It depends only on the field times the path. A mean is over fields and currents along x, y and z. These values have no lab check.", "transverse_mean": {"r²SCAN": {"100 T nm": 1.9, "1000 T nm": 39.0}, "PBEsol": {"100 T nm": 2.1, "1000 T nm": 41.0}, "LAK": {"100 T nm": 1.7, "1000 T nm": 39.0}, "HSE06": {"100 T nm": 1.6, "1000 T nm": 38.0}, "r²SCAN with spin–orbit coupling": {"100 T nm": 1.1, "1000 T nm": 35.0}}, "longitudinal_mean": {"r²SCAN": {"100 T nm": 0.68, "1000 T nm": 13.0}, "PBEsol": {"100 T nm": 0.84, "1000 T nm": 15.0}, "LAK": {"100 T nm": 0.57, "1000 T nm": 12.0}, "HSE06": {"100 T nm": 0.5, "1000 T nm": 12.0}, "r²SCAN with spin–orbit coupling": {"100 T nm": 0.33, "1000 T nm": 11.0}}, "in_r²SCAN_at_100_T_nm": {"field along x": {"current along x": 0.75, "current along y": 1.7, "current along z": 2.6}, "field along y": {"current along x": 1.7, "current along y": 0.75, "current along z": 2.6}, "field along z": {"current along x": 1.4, "current along y": 1.4, "current along z": 0.54}}}, "Fermi_surface": {"r²SCAN": {"rho_lambda_1e-16_ohm_m2": {"along a": 9.03, "along c": 7.39, "mean": 8.41}, "mean_speed_1e5_m_s": 6.4, "ballistic_conductance_1e15_S_m2": {"(001)": 0.964, "(100)": 0.825, "(110)": 0.866, "(101)": 0.917, "(111)": 0.904}}, "PBEsol": {"rho_lambda_1e-16_ohm_m2": {"along a": 8.59, "along c": 6.9, "mean": 7.94}, "mean_speed_1e5_m_s": 5.92, "ballistic_conductance_1e15_S_m2": {"(001)": 1.03, "(100)": 0.877, "(110)": 0.904, "(101)": 0.975, "(111)": 0.959}}, "LAK": {"rho_lambda_1e-16_ohm_m2": {"along a": 9.22, "along c": 7.87, "mean": 8.72}, "mean_speed_1e5_m_s": 6.72, "ballistic_conductance_1e15_S_m2": {"(001)": 0.916, "(100)": 0.797, "(110)": 0.852, "(101)": 0.88, "(111)": 0.87}}, "HSE06": {"rho_lambda_1e-16_ohm_m2": {"along a": 9.63, "along c": 7.93, "mean": 8.99}, "mean_speed_1e5_m_s": 7.41, "ballistic_conductance_1e15_S_m2": {"(001)": 0.898, "(100)": 0.763, "(110)": 0.822, "(101)": 0.857, "(111)": 0.849}}, "r²SCAN with spin–orbit coupling": {"rho_lambda_1e-16_ohm_m2": {"along a": 10.7, "along c": 8.89, "mean": 10.0}, "mean_speed_1e5_m_s": 6.0, "ballistic_conductance_1e15_S_m2": {"(001)": 0.805, "(100)": 0.703, "(110)": 0.729, "(101)": 0.77, "(111)": 0.759}}}, "at_0_K": {"Hall_coefficient_1e-10_m3_C": {"r²SCAN": {"equal_mean_free_paths": {"field along a": -2.33, "field along c": -0.203, "mean": -1.62}, "equal_relaxation_times": {"field along a": -2.99, "field along c": -2.25, "mean": -2.75}}}, "largest_change_of_a_component_with_finer_meshes_and_sheets_in_r²SCAN": {"equal_mean_free_paths": {"1e-10_m3_C": 0.005, "percent_of_the_largest_component": 0.2}, "equal_relaxation_times": {"1e-10_m3_C": 0.008, "percent_of_the_largest_component": 0.3}}}, "copper_calculated_likewise": {"Hall_coefficient_at_295_K_1e-10_m3_C": {"with_the_phonons'_scattering": {"r²SCAN": -0.399, "PBEsol": -0.389, "RPBE": -0.477}, "equal_mean_free_paths": {"r²SCAN": -0.357, "PBEsol": -0.358, "LAK": -0.35, "HSE06": -0.375}, "equal_relaxation_times": {"r²SCAN": -0.452, "PBEsol": -0.453, "LAK": -0.444, "HSE06": -0.472}}, "transverse_magnetoresistance_at_100_T_nm_percent": {"r²SCAN": 0.027, "PBEsol": 0.027, "LAK": 0.027, "HSE06": 0.028}}, "structure_in_r²SCAN": {"conventional_cell": {"lengths_A": [5.5604, 5.5604, 4.7596], "angles_deg": [90.0, 90.0, 90.0]}, "primitive_vectors_A": [[-2.7802, 2.7802, 2.3798], [2.7802, -2.7802, 2.3798], [2.7802, 2.7802, -2.3798]], "fractional_sites": [["W", 0.6699, 0.1699, 0.8398], ["W", 0.3301, 0.8301, 0.1602], ["W", 0.1699, 0.3301, 0.5], ["W", 0.8301, 0.6699, 0.5], ["B", 0.25, 0.25, 0.0], ["B", 0.75, 0.75, 0.0]]}, "notes_on_the_results": {"doubts": ["In HSE06 the program warned of a possible lower state, with a gap or unpaired spins, though true metals can get that warning too. None was searched for.", "Its lattice has imaginary harmonic phonons at 295 K in r²SCAN, of up to 11i meV. Whether the real crystal keeps this structure wasn't calculated."]}, "run_times": ["r²SCAN relaxation of the crystal, with a search for lower electronic states, in our DFT code (6 atoms): 302 s on 32 vCPUs (Intel Xeon).", "r²SCAN Fermi sheets at 295 K, with their orbits in a magnetic field, in our DFT code, in which at least one calculation stopped for want of memory: 47 s on 16 vCPUs (Intel Xeon).", "r²SCAN Fermi sheets at 295 K, with their orbits in a magnetic field, in our DFT code (6 atoms): 91 s on 16 vCPUs (Intel Xeon).", "r²SCAN Fermi sheets at 0 K, with their orbits in a magnetic field, in our DFT code, 2 runs (6 atoms): 34 to 87 s each on 16 vCPUs (Intel Xeon).", "PBEsol Fermi sheets at 295 K, with their orbits in a magnetic field, in our DFT code, in which at least one calculation stopped for want of memory: 34 s on 16 vCPUs (AMD EPYC).", "PBEsol Fermi sheets at 295 K, with their orbits in a magnetic field, in our DFT code (6 atoms): 197 s on 16 vCPUs (Intel Xeon).", "LAK Fermi sheets at 295 K, with their orbits in a magnetic field, in our DFT code, in which at least one calculation stopped for want of memory: 32 s on 16 vCPUs (AMD EPYC).", "LAK Fermi sheets at 295 K, with their orbits in a magnetic field, in our DFT code (6 atoms): 33 s on 16 vCPUs (AMD EPYC).", "HSE06 Fermi sheets at 295 K, with their orbits in a magnetic field, in our DFT code, in which at least one calculation stopped for want of memory: 45 s on 16 vCPUs (AMD EPYC).", "HSE06 Fermi sheets at 295 K, with their orbits in a magnetic field, in our DFT code (6 atoms): 56 s on 16 vCPUs (Intel Xeon).", "r²SCAN with spin–orbit coupling Fermi sheets at 295 K, with their orbits in a magnetic field, in our DFT code, in which at least one calculation stopped for want of memory: 90 s on 16 vCPUs (Intel Xeon).", "r²SCAN with spin–orbit coupling Fermi sheets at 295 K, with their orbits in a magnetic field, in our DFT code (6 atoms): 38 s on 16 vCPUs (AMD EPYC).", "r²SCAN phonons and their Hall coefficient, in our DFT code (6 atoms): 1,728 s on 32 vCPUs (Intel Xeon).", "r²SCAN Fermi sheets at 295 K, for the sum over their triangles, in our DFT code (6 atoms): 36 s on 16 vCPUs (AMD EPYC).", "PBEsol Fermi sheets at 295 K, for the sum over their triangles, in our DFT code (6 atoms): 106 s on 16 vCPUs (Intel Xeon).", "LAK Fermi sheets at 295 K, for the sum over their triangles, in our DFT code (6 atoms): 45 s on 16 vCPUs (AMD EPYC).", "HSE06 Fermi sheets at 295 K, for the sum over their triangles, in our DFT code (6 atoms): 48 s on 16 vCPUs (Intel Xeon).", "r²SCAN with spin–orbit coupling Fermi sheets at 295 K, for the sum over their triangles, in our DFT code (6 atoms): 53 s on 16 vCPUs (AMD EPYC)."]}